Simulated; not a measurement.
{"title": "H* + H* → H₂(g), at neighbouring atoms of two dimers in one row (Si–H and Si–H) on H-covered Si(001)-2×1, strained by +3.0% in its plane", "sort": "recombinative desorption", "process": "epitaxy on Si from the vapour, or its doping, pretreatment or contamination", "equation": "H* + H* → H₂(g)", "surface": "H-covered Si(001)-2×1, strained by +3.0% in its plane: rows of dimers, eight to a cell. Each dangling bond bears H. The site is neighbouring atoms of two dimers in one row (Si and Si), which each bear H. In the equation, * marks a group on the surface.", "series": [{"series": "recombinative desorption, as the strain changes (reaction: H* + H* → H₂(g); crystal: Si; face: (001)-2×1; cover of the other sites: H; at neighbouring atoms of two dimers in one row (Si–H and Si–H))", "what_changes": "the strain", "here": "strained by +3.0% in its plane"}, {"series": "recombinative desorption, as the site changes (reaction: H* + H* → H₂(g); crystal: Si; face: (001)-2×1; cover of the other sites: H; strain: strained by +3.0% in its plane)", "what_changes": "the site", "here": "at neighbouring atoms of two dimers in one row (Si–H and Si–H)"}, {"series": "recombinative desorption, as the cover of the other sites changes (reaction: H* + H* → H₂(g); crystal: Si; face: (001)-2×1; strain: strained by +3.0% in its plane; at neighbouring atoms of two dimers in one row (Si–H and Si–H))", "what_changes": "the cover of the other sites", "here": "H"}, {"series": "recombinative desorption, as the reaction changes (crystal: Si; face: (001)-2×1; cover of the other sites: H; site: neighbouring atoms of two dimers in one row; strain: strained by +3.0% in its plane)", "what_changes": "the reaction", "here": "H* + H* → H₂(g), at neighbouring atoms of two dimers in one row (Si–H and Si–H)"}], "method": {"slab": "The slab has 7 atomic layers, and was built, before its strain, at the bulk's r²SCAN+rVV10 lattice constants. Its lowest two layers are held, as is the underside's ending of H. The top's reconstruction and cover were chosen, and weren't tested against others. For this record DFT relaxed all but the 64 held atoms of the slab's 160 (Si₁₁₂H₄₈), in a periodic cell of 15.84 by 15.84 Å at 90° (2.51 nm²) that is 25 Å high.", "dft": "Plane-wave PAW DFT in our DFT code, with a cutoff of 510 eV (around which the plane waves fade out), the single k-point (0.25, 0.25), Gaussian smearing of 0.02 eV and a dipole correction. Each gas is one molecule in a box, at the same cutoff. Structures were converged on r²SCAN+rVV10's own forces, to 0.03 eV/Å unless a doubt says otherwise, by our optimiser, in which a learned potential only chooses the next point. Each energy is then a single point with a search for lower electronic states, magnetic ones included. The values in HSE06-D3(BJ), rev-vdW-DF2 and RPBE are such single points on r²SCAN+rVV10's structures, and not those methods' own minima or saddles. RPBE has no dispersion term, so can put a state that dispersion binds, as it does a large adsorbed molecule, far too high.", "search": "Paths were searched with the potential PET-MAD (PET-MAD-S 1.6, learned from r²SCAN without spin), with D3(BJ) added. From 1 choice of reacting atoms it relaxed 95 poses with the bonds half made, tried to climb from 1 of them to saddles, and drove the bonds from 10 other starts, and found 11 paths, repeats included. One of the lowest paths was then tried in DFT. Each saddle has a negative curvature in DFT, and was followed down on both sides. A lower path, or another reaction altogether, may exist.", "zero_point_terms": "They are harmonic, from the vibrations of 11 atoms at and around the reacting bonds, with all the others held. Each is for r²SCAN+rVV10's own states, and needn't suit a method whose value is between others."}, "known_errors": ["This sort of step missed our check against measurements. Against 6 measured barriers to the desorption of H₂ from Si, Ge and diamond, and of HCl and HBr from Ge, with zero-point terms added and the lowest of our mechanisms for each, r²SCAN+rVV10 was off by 0.33 eV on average (15% of their mean size), and too high in 4. On the same structures the error was 0.34 eV (15%) in HSE06-D3(BJ), 0.43 eV (19%) in rev-vdW-DF2, 0.49 eV (21%) in RPBE. Of 8 differences over 0.3 eV between those cases, r²SCAN+rVV10 had the right sign in 8, and was off by 0.63 eV (39%) on average. Most of the references rest on desorption peaks with an assumed prefactor, and are uncertain by about 15%. The largest misses, on diamond, are each for one mechanism. ", "In 94 random steps of this kind, a second search with two to four times the tries found a path more than 0.1 eV lower, or one with no barrier, in 6, where barriers averaged 1.0 eV. Six slower ones hadn't ended, and neither search can find a mechanism that wasn't among its routes.", "On our structures, mostly of non-metals, VASP's single points repeated 133 of r²SCAN+rVV10's barriers to 0.008 eV on average (1% of their mean size), and 159 reaction energies to 0.012 eV (1%). A finer k-mesh moved such values by under 0.01 eV on average (under 1%), and by 0.17 eV at most.", "Energies are electronic ones, extrapolated to no smearing, with no zero-point, thermal or entropy terms and no spin–orbit coupling. They hold for this slab and coverage, and the slab's size wasn't varied for this case."], "reacting_bonds": {"site_and_mechanism": "the two groups join and leave", "bonds_to_form": ["H159–H160"], "bonds_to_break": ["Si11–H159", "Si15–H160"]}, "outcome": "One saddle was found on the path.", "values": [{"quantity": "barrier", "definition": "The energy of the saddle less that of the surface before the step.", "eV": {"r²SCAN+rVV10": 2.35, "HSE06-D3(BJ)": 2.34, "rev-vdW-DF2": 2.1, "RPBE": 2.14}, "agreement": "The slab's 3 methods with dispersion span 0.25 eV, or 11% of r²SCAN+rVV10's value.", "zero_point_term_to_add_eV": {"r²SCAN+rVV10": -0.11}}, {"quantity": "reverse barrier", "definition": "The energy of the saddle less that of the path's end.", "eV": {"r²SCAN+rVV10": 0.13, "HSE06-D3(BJ)": 0.13, "rev-vdW-DF2": -0.04, "RPBE": 0.05}, "agreement": "The slab's 3 methods with dispersion disagree on the sign, and span 0.17 eV, or 131% of r²SCAN+rVV10's value.", "zero_point_term_to_add_eV": {"r²SCAN+rVV10": 0.01}}, {"quantity": "largest rise", "definition": "Each method's own largest rise from one state to a later one, between the reactants and the products, among the states that it calculated. In r²SCAN+rVV10 it's from the surface before the step to the saddle.", "eV": {"r²SCAN+rVV10": 2.35, "HSE06-D3(BJ)": 2.34, "rev-vdW-DF2": 2.2, "RPBE": 2.14}, "agreement": "The slab's 3 methods with dispersion span 0.15 eV, or 6% of r²SCAN+rVV10's value.", "zero_point_term_to_add_eV": {"r²SCAN+rVV10": -0.11}}, {"quantity": "reaction energy", "definition": "The energy of the products apart less that of the surface before the step. It's negative where the step releases energy. The surface after is the lowest of 3 relaxed forms.", "eV": {"r²SCAN+rVV10": 2.26, "HSE06-D3(BJ)": 2.28, "rev-vdW-DF2": 2.2, "RPBE": 2.05}, "agreement": "The slab's 3 methods with dispersion agree on the sign, and span 0.08 eV, or 4% of r²SCAN+rVV10's value. RPBE, without dispersion, has the same sign as r²SCAN+rVV10.", "zero_point_term_to_add_eV": {"r²SCAN+rVV10": -0.16}}, {"quantity": "reaction energy before anything leaves", "definition": "The energy of the path's end less that of the surface before the step.", "eV": {"r²SCAN+rVV10": 2.22, "HSE06-D3(BJ)": 2.21, "rev-vdW-DF2": 2.14, "RPBE": 2.09}, "agreement": "The slab's 3 methods with dispersion agree on the sign, and span 0.08 eV, or 4% of r²SCAN+rVV10's value. RPBE, without dispersion, has the same sign as r²SCAN+rVV10.", "zero_point_term_to_add_eV": {"r²SCAN+rVV10": -0.12}}, {"quantity": "desorption energy of what leaves", "definition": "The energy of the products apart less that of the path's end. It includes the surface's relaxation afterwards, and no barrier to it was searched for.", "eV": {"r²SCAN+rVV10": 0.04, "HSE06-D3(BJ)": 0.07, "rev-vdW-DF2": 0.07, "RPBE": -0.04}, "agreement": "The slab's 3 methods with dispersion agree on the sign, and span 0.03 eV. RPBE, without dispersion, has the opposite sign to r²SCAN+rVV10.", "zero_point_term_to_add_eV": {"r²SCAN+rVV10": -0.04}}], "rate_constants": {"about": "log₁₀ of rates in s⁻¹ over one saddle at one site, by harmonic transition-state theory. Each takes its method's energies, and r²SCAN+rVV10's quantum vibrations of the atoms that the zero-point terms cover, with those under 50 cm⁻¹ raised to that. The spread is that of the methods with dispersion. It isn't the whole error, since tunnelling, other paths, anharmonic motion and the other atoms' entropy are left out. None is given where a barrier is too low for the theory, or from a molecule that the method binds by under 3kT. They haven't been checked against measurements, and aren't rates of growth or etching.", "tables": [{"of": "From the surface before the step over the saddle.", "rates": [{"celsius": 400, "log10_per_second": {"r²SCAN+rVV10": -3.3, "HSE06-D3(BJ)": -3.3, "rev-vdW-DF2": -1.4, "RPBE": -1.7}, "spread_in_decades": 1.9}, {"celsius": 600, "log10_per_second": {"r²SCAN+rVV10": 0.6, "HSE06-D3(BJ)": 0.7, "rev-vdW-DF2": 2.1, "RPBE": 1.9}, "spread_in_decades": 1.5}, {"celsius": 800, "log10_per_second": {"r²SCAN+rVV10": 3.1, "HSE06-D3(BJ)": 3.2, "rev-vdW-DF2": 4.3, "RPBE": 4.1}, "spread_in_decades": 1.2}, {"celsius": 1000, "log10_per_second": {"r²SCAN+rVV10": 4.8, "HSE06-D3(BJ)": 4.9, "rev-vdW-DF2": 5.9, "RPBE": 5.7}, "spread_in_decades": 1.1}]}]}, "states": {"about": "All of these are r²SCAN+rVV10's, unless a key names another method. An atom's number is its place in the cell, and a bonded neighbour is any atom within about 1.3 times the sum of the covalent radii, which at a saddle can be a mere contact. Energies count from the surface before the step, with any arriving gas far away. An imaginary wavenumber is from DFT's curvature along a direction that the optimiser's model gave, so its size is a lower limit. Stiff vibrations are the harmonic ones above 1300 cm⁻¹, of the atoms around the reacting bonds alone. Bader's charges are left out where their basins were doubtful, and on a slab with covalent bonds between like atoms, where their signs can mislead. Löwdin's are on another scale, and are too positive by the electrons that their orbitals miss, as their mean shows. Atoms' moments are Hirshfeld's. A slab's gap and edges are those of the whole thin slab at its k-points, surface states and underside included, so they aren't the material's own. Those points omit Γ, so they can overstate even the slab's gap, and serve only to compare states. Where a molecule has no bound empty level, its LUMO is a state of its box. The dipole is the whole cell's, and is positive where its positive end is on top.", "in_order": [{"state": "the surface before the step", "is": "a minimum", "energy_eV": 0.0, "lengths_Å": {"H159–H160": 3.96, "Si11–H159": 1.49, "Si15–H160": 1.49}, "stiff_vibrations_per_cm": [2149, 2150, 2155, 2158], "bonded_neighbours_Å": {"Si11": "H159 1.49, Si23 2.39, Si27 2.39, Si12 2.42", "Si15": "H160 1.49, Si31 2.39, Si27 2.39, Si16 2.42", "H159": "Si11 1.49", "H160": "Si15 1.49"}, "loewdin_charges_e": {"Si11": 0.15, "Si15": 0.15, "H159": -0.04, "H160": -0.04, "mean of all atoms": 0.04}, "gap_eV": {"r²SCAN+rVV10": 1.64, "HSE06-D3(BJ)": 2.09}, "band_edges_from_the_vacuum_eV": {"r²SCAN+rVV10": {"highest_filled": -5.43, "lowest_empty": -3.79}, "HSE06-D3(BJ)": {"highest_filled": -5.67, "lowest_empty": -3.58}}, "dipole_e_Å": 0.14}, {"state": "the path's start", "is": "a minimum", "energy_eV": 0.0, "lengths_Å": {"H159–H160": 3.94, "Si11–H159": 1.49, "Si15–H160": 1.49}}, {"state": "the saddle", "is": "a saddle", "energy_eV": 2.35, "lengths_Å": {"H159–H160": 0.83, "Si11–H159": 2.19, "Si15–H160": 2.19}, "angles_deg": {"Si11–H159–H160": 132, "Si15–H160–H159": 133}, "imaginary_wavenumber_per_cm": 451, "stiff_vibrations_per_cm": [2152, 2154, 2666], "bonded_neighbours_Å": {"Si11": "Si27 2.35, Si23 2.41, Si12 2.42", "Si15": "Si27 2.35, Si31 2.41, Si16 2.42", "H159": "H160 0.83", "H160": "H159 0.83"}, "loewdin_charges_e": {"Si11": 0.02, "Si15": 0.02, "H159": 0.01, "H160": 0.01, "mean of all atoms": 0.04}, "moments_muB": {"cell": 0.0, "Si15": 0.17, "Si11": -0.17}, "gap_eV": {"r²SCAN+rVV10": 1.2, "HSE06-D3(BJ)": 1.56}, "dipole_e_Å": 0.11}, {"state": "the path's end", "is": "a minimum", "energy_eV": 2.22, "lengths_Å": {"H159–H160": 0.75, "Si11–H159": 3.14, "Si15–H160": 3.14}, "stiff_vibrations_per_cm": [2152, 2154, 4355], "bonded_neighbours_Å": {"Si11": "Si27 2.37, Si23 2.37, Si12 2.41", "Si15": "Si27 2.37, Si31 2.37, Si16 2.41", "H159": "H160 0.75", "H160": "H159 0.75"}, "loewdin_charges_e": {"Si11": 0.01, "Si15": 0.01, "H159": 0.03, "H160": 0.03, "mean of all atoms": 0.04}, "moments_muB": {"cell": 0.0, "Si15": 0.55, "Si11": -0.55}, "gap_eV": {"r²SCAN+rVV10": 1.18, "HSE06-D3(BJ)": 1.5}, "dipole_e_Å": 0.13}, {"state": "the surface after the step", "is": "a minimum", "stiff_vibrations_per_cm": [2153, 2155], "bonded_neighbours_Å": {"Si11": "Si27 2.37, Si23 2.37, Si12 2.41", "Si15": "Si27 2.37, Si31 2.37, Si16 2.41"}, "loewdin_charges_e": {"Si11": 0.02, "Si15": 0.02, "mean of all atoms": 0.04}, "moments_muB": {"cell": 0.0, "Si15": 0.58, "Si11": -0.58}, "gap_eV": {"r²SCAN+rVV10": 1.17, "HSE06-D3(BJ)": 1.5}, "band_edges_from_the_vacuum_eV": {"r²SCAN+rVV10": {"highest_filled": -5.11, "lowest_empty": -3.94}, "HSE06-D3(BJ)": {"highest_filled": -5.28, "lowest_empty": -3.78}}, "dipole_e_Å": 0.13}, {"state": "the leaving gas", "is": "a molecule of H₂", "lengths_Å": {"H159–H160": 0.74}, "stiff_vibrations_per_cm": [4433], "bonded_neighbours_Å": {"H159": "H160 0.74", "H160": "H159 0.74"}, "loewdin_charges_e": {"H159": 0.04, "H160": 0.04, "mean of all atoms": 0.04}, "homo_lumo_gap_eV": {"r²SCAN+rVV10": 10.91, "HSE06-D3(BJ)": 11.49}}]}, "structures": {"about": "Positions in Å of the reacting groups and the atoms that hold them, with the vacuum along +z. The slab is periodic in its plane, so two bonded atoms may be printed a cell apart. The minima and saddles are r²SCAN+rVV10's.", "the path's start": "Si11 8.69 7.92 14.77; Si12 11.11 7.92 14.77; Si15 8.69 11.88 14.77; Si16 11.11 11.88 14.77; Si23 8.05 5.94 13.60; Si27 8.05 9.90 13.59; Si31 8.05 13.86 13.60; H159 8.20 7.93 16.18; H160 8.19 11.87 16.18", "the saddle": "Si11 8.69 8.00 14.73; Si12 11.12 7.94 14.76; Si15 8.70 11.79 14.73; Si16 11.12 11.86 14.76; Si23 8.04 5.96 13.64; Si27 8.03 9.90 13.51; Si31 8.04 13.84 13.64; H159 8.52 9.48 16.34; H160 8.52 10.31 16.34", "the path's end": "Si11 8.71 7.91 14.70; Si12 11.11 7.91 14.77; Si15 8.71 11.89 14.70; Si16 11.11 11.88 14.77; Si23 8.04 5.93 13.58; Si27 8.02 9.90 13.62; Si31 8.04 13.87 13.58; H159 9.25 9.53 17.34; H160 9.25 10.27 17.34"}, "run_times": ["relaxations with the learned potential PET-MAD and D3(BJ) (160 atoms): 32 s on 8 vCPUs (AMD EPYC).", "search for the step's paths with the learned potential PET-MAD and D3(BJ) (160 atoms): 988 s on 16 vCPUs (AMD EPYC).", "r²SCAN+rVV10 relaxation in our DFT code, with the learned potential PET-MAD choosing the steps, 6 runs (158 to 160 atoms): 90 to 317 s each on 16 vCPUs (AMD EPYC, Intel Xeon).", "r²SCAN+rVV10 single point in our DFT code, with a search for lower electronic states, 10 runs (158 to 160 atoms): 184 to 627 s each on 16 vCPUs (AMD EPYC, Intel Xeon).", "r²SCAN+rVV10 search for saddles and their ends in our DFT code, with the learned potential PET-MAD choosing the steps (160 atoms): 1,508 s on 16 vCPUs (AMD EPYC).", "r²SCAN+rVV10 relaxation of a molecule in our DFT code, with the learned potential PET-MAD choosing the steps (2 atoms): 24 s on 8 vCPUs (AMD EPYC).", "r²SCAN+rVV10 single point of a molecule in our DFT code, with a search for lower electronic states (2 atoms): 32 s on 8 vCPUs (Intel Xeon).", "rev-vdW-DF2 single point of a molecule in our DFT code, with a search for lower electronic states (2 atoms): 25 s on 8 vCPUs (Intel Xeon).", "RPBE single point of a molecule in our DFT code, with a search for lower electronic states (2 atoms): 19 s on 8 vCPUs (Intel Xeon).", "HSE06-D3(BJ) single point of a molecule in our DFT code, with a search for lower electronic states (2 atoms): 27 s on 8 vCPUs (Intel Xeon).", "rev-vdW-DF2 single point in our DFT code, with a search for lower electronic states (160 atoms): 106 s on 16 vCPUs (AMD EPYC).", "RPBE single point in our DFT code, with a search for lower electronic states (160 atoms): 78 s on 16 vCPUs (AMD EPYC).", "HSE06-D3(BJ) single point in our DFT code, with a search for lower electronic states (160 atoms): 20 s on one H200.", "rev-vdW-DF2 single points on 3 structures in our DFT code, with a search for lower electronic states (160 atoms): 523 s on 16 vCPUs (AMD EPYC).", "RPBE single points on 3 structures in our DFT code, with a search for lower electronic states (160 atoms): 430 s on 16 vCPUs (AMD EPYC).", "HSE06-D3(BJ) single points on 3 structures in our DFT code, with a search for lower electronic states (160 atoms): 89 s on one H200.", "r²SCAN+rVV10 force constants by finite differences in our DFT code, 4 runs (158 to 160 atoms): 810 to 5,474 s each on 16 vCPUs (AMD EPYC, Intel Xeon).", "r²SCAN+rVV10 force constants by finite differences in our DFT code (2 atoms): 67 s on 8 vCPUs (Intel Xeon)."]}